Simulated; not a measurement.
{"formula": "RbInH2", "space_group": "Cmcm", "property": "refractive index and optical absorption", "method": {"name": "r²SCAN by independent particles, moved to HSE06's gap, without excitons, local fields, phonons or spin–orbit coupling", "program": "dft", "known_error": "In our tests on 54 crystals with direct gaps over 1.2 eV, it missed the refractive index measured below the gap by 3% on average, while Abbe numbers were about a quarter too high, and absorption near the edge was often only half the measured."}, "notes": ["The onsets share the error of HSE06's gap. In our tests on 150 semiconductors to which it gave 1 to 4 eV, HSE06 missed the measured gap by 0.3 eV on average, and was up to about 1 eV too narrow in ionic ones.", "Coordinates of k are in the reciprocal axes of the conventional cell.", "The remaining notes are on the crystal's structure and ground state.", "The gap in r²SCAN is typically 20 to 30% too narrow, by our tests."], "values": {"refractive_index_at_long_wavelengths": 2.28, "electronic_permittivity": 5.37, "refractive_index_at_589_nm": 2.57, "refractive_index_at_589_nm_by_polarisation": {"along a": 2.05, "along b": 2.12, "along c": 3.54}, "birefringence_at_long_wavelengths": 0.958, "birefringence_at_589_nm": 1.491, "abbe_number": null, "onset_of_direct_absorption_at_1_per_μm_eV": 1.52, "onset_above_band_gap_eV": 0.04, "onset_of_direct_absorption_at_10_per_μm_eV": 1.83, "direct_absorption_at_589_nm_per_μm": 17, "efficiency_of_an_ideal_solar_cell_0.5_μm_thick_by_direct_absorption_percent": 30.5}, "structure": {"cell": {"a": 5.803, "b": 12.96, "c": 5.065}, "sites": [["Rb", "4c", 0, 0.1507, 0.25], ["In", "4c", 0, 0.4488, 0.25], ["H", "8g", 0.2364, 0.3555, 0.25]], "relaxed_in": "r²SCAN", "starting_structure": "a calculated one from the Open Quantum Materials Database"}, "ground_state": {"method": "r²SCAN", "program": "dft", "energy_above_hull_meV_per_atom": 0, "magnetic_order": "none"}, "notes_on_the_results": {"notes": ["Every transition is moved up by 0.29 eV, which makes the least direct gap 1.52 eV, as in HSE06. The band gap in HSE06 is 1.49 eV, and without phonons nothing is absorbed between the two.", "The transition across r²SCAN's least direct gap, at the zone-boundary point k = (0, 1, 0), is allowed: its Kane energy 2|p|²/m is 7.99 eV, as a mean over polarisations (0.00 along a, 0.00 along b and 24 along c).", "Some polarisation reaches 1 per μm at 1.52 eV, and at 3.75 eV all of them do, a spread of 2.23 eV. By axis, it is first reached at 3.75 eV along a, 2.99 eV along b and 1.52 eV along c.", "Up to 9 eV, the mean ε₂, smoothed by 0.1 eV, has peaks of 5.9 at 2.3 eV, 6.0 at 4.5 eV and 5.9 at 5.7 eV.", "Light of 589 nm lies above the direct gap, so the index there is the real part of a complex one, which we haven't tested and which can change fast with the wavelength. The mean index doesn't rise from 656 nm to 486, where it is 2.79 and 2.03, so it has no Abbe number.", "The mean indices, the absorption, its onsets and the efficiency are from n and k averaged over the three principal polarisations, whose permittivities are the eigenvalues of the complex tensor. The electronic permittivity is the mean of those eigenvalues in the static limit, and so needn't be the mean index squared. At 589 nm the three polarisations have indices of 2.05, 2.12 and 3.54, and coefficients 4πk/λ of 0.12, 0.08 and 50 per μm. Where the polarisations differ much, a real film or powder can be far from their mean, depending on its grains' size and orientation.", "Sunlight (AM1.5G) offers 29.5 mA/cm² above the band gap of 1.49 eV, of which a film 500 nm thick on a mirror, with no reflection at its front, absorbs 27.9. With only the radiative loss of a perfect absorber with that gap, a film's efficiency would be 30.5%."]}, "run_times": {"this_property": ["HSE06 single point with band energies (8 atoms, 90 k-points, bands at 3 k-points): 11 s on 16 vCPUs (AMD EPYC).", "r²SCAN single point with independent-particle optics (8 atoms, 90 k-points, 60 bands, k·p interpolation between the k-points): 18 s on 4 vCPUs (AMD EPYC).", "r²SCAN single point with independent-particle optics (8 atoms, 90 k-points, 1 k-point for the optics, 13 empty bands): 7 s on 4 vCPUs (AMD EPYC).", "Together these used 4.6 vCPU-minutes."]}}